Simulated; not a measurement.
{"formula": "CsPbErCl6", "space_group": "P312", "property": "relaxed structure and formation energy", "method": {"name": "r²SCAN+rVV10", "program": "Our DFT code, and our DFT code for spin–orbit coupling"}, "notes": ["A learned potential took the relaxation's first steps, and DFT finished it. No distortion of lower symmetry was looked for, except any that an order of spins or orbitals brings, so the crystal may be unstable against one.", "The values with spin–orbit coupling rest on a further run, with no atom moved. All the others leave it out. In our tests on four compounds of Pb, formation energies lay 0.12 eV per atom below measured enthalpies on average without the coupling, and 0.03 below with it.", "The hull is built from a list of measured and predicted phases of these elements, in the same method. Most of those were relaxed by a learned potential and then loosely by DFT, which in a few left the potential's cell as it was.", "Our list of phases has no other structure of this formula, so none was compared.", "Er is calculated as trivalent, with its 4f electrons held in the core, so their moment and levels are left out. Its PAW file is pslibrary's, regenerated with an added f projector that was set by agreement with VASP.", "The gap in r²SCAN+rVV10 is usually too narrow, but the 4f levels that are left out, above all Pr's and Tb's, can really lie inside a wide gap, and make the real one narrower still.", "With spin–orbit coupling a gap in r²SCAN+rVV10 is usually too narrow, so it needn't be nearer the real one than the gap without."], "structure": {"cell": {"a": 7.27, "c": 7.145}, "sites": [["Cs", "1a", 0, 0, 0], ["Pb", "1d", "1/3", "2/3", 0.5], ["Er", "1f", "2/3", "1/3", 0.5], ["Cl", "6l", 0.392, 0.0277, 0.7144]], "relaxed_in": "r²SCAN+rVV10", "before_relaxation": {"source": "a calculated one from the Alexandria database", "space_group": "P312", "cell": {"a": 7.351, "c": 7.529}, "sites": [["Cs", "1a", 0, 0, 0], ["Pb", "1d", "1/3", "2/3", 0.5], ["Er", "1f", "2/3", "1/3", 0.5], ["Cl", "6l", 0.3898, 0.0285, 0.7037]]}}, "values": {"formation_energy_eV_per_atom": -2.201, "energy_above_hull_meV_per_atom": 58, "band_gap_eV": 4.95, "gap_is_direct": false, "least_direct_gap_eV": 5.08, "density_g_per_cm3": 3.66, "volume_Å3_per_atom": 36.34, "magnetic_order_without_4f_moments": "none", "formation_energy_with_spin_orbit_eV_per_atom": -2.166, "band_gap_with_spin_orbit_eV": 4.03, "least_direct_gap_with_spin_orbit_eV": 4.03, "dimensions_of_bonding": 3, "is_polar": false, "nearest_neighbours_Å": {"Er–Cl": 2.61, "Pb–Cl": 2.88, "Cs–Cl": 3.43}, "neighbours": {"Cs": "6 Cl at 3.43 Å [CsCl₆ octahedron, angles 88 to 96°]", "Pb": "6 Cl at 2.88 Å [PbCl₆ octahedron, angles 76 to 97°]", "Er": "6 Cl at 2.61 Å [ErCl₆ octahedron, angles 85 to 97°]", "Cl": "1 Er at 2.61 Å, 1 Pb at 2.88 Å and 1 Cs at 3.43 Å"}, "lowest_mixture_of_other_formulas": [{"formula": "Cs3Er2Cl9", "space_group": "R-3c", "share_of_atoms": 0.389, "formation_energy_eV_per_atom": -2.635, "structure_is_by_analogy": true}, {"formula": "PbCl2", "space_group": "Pnma", "share_of_atoms": 0.333, "formation_energy_eV_per_atom": -1.464, "structure_is_from": "the Materials Project"}, {"formula": "CsEr2Cl7", "space_group": "Pnma", "share_of_atoms": 0.278, "formation_energy_eV_per_atom": -2.687, "structure_is_from": "the Materials Project"}], "energy_above_that_mixture_meV_per_atom": 58}, "notes_on_the_results": {"notes": ["Through its 6 Cl, Pb shares edges with 3 Er. Through its 6 Cl, Er shares edges with 3 Pb. That count leaves out Cs.", "The formation energy is relative to bcc Cs, fcc Pb, hcp Er (with weak ferromagnetic 5d moments in r²SCAN+rVV10; another order or stacking of that metal may lie slightly lower) and Cl₂ molecules.", "Formation energies here have false steps from one lanthanide to the next. The energy above the hull mostly cancels these steps. These calculations overstate the lanthanides' contraction. In our r²SCAN tests against measured cells, insulators' volumes were typically 2% too large with Pr or Nd and 1 to 2% too small with Dy to Tm, against 0.5% too large with Y, La or Lu.", "No moments survive from a start with parallel spins.", "The band gap is indirect, from a point near k = (0.33, 0.33, 0.36) to A. The least direct gap lies at a point near k = (0.33, 0.33, 0.25). Here k is in the reciprocal axes of the conventional cell.", "The earlier builds can't add it with PAW files that hold 4f electrons in the core. The two runs' gaps are 4.02 eV with the coupling and 4.94 eV without it, and the gap that is given adds that change to the ground state's own."], "on_the_method": {"known_error": "On compounds with a large volume per atom in our tests, it missed measured formation enthalpies by 0.06 eV per atom and volumes by 1.7% on average. Its competing phases and elements may have used any of our builds. Put on one zero, their energies agreed within 0.13 meV per atom in nine of ten, but about one magnetic run in fifty ended in another state."}}, "run_times": {"relaxation_and_ground_state": ["The learned potential PET-OMat, first guess at the structure, which DFT may not use (9 atoms): 8 s on 4 vCPUs (AMD EPYC).", "Our DFT code, r²SCAN+rVV10 single point (9 atoms, 48 k-points, spin-polarised): 17 s on 4 vCPUs (Intel Xeon).", "Our DFT code, r²SCAN+rVV10 relaxation (9 atoms, 48 k-points, 8 steps): 32 s on 4 vCPUs (Intel Xeon).", "Our DFT code, r²SCAN+rVV10 relaxation (9 atoms, 150 k-points, 2 steps): 9 s on 16 vCPUs (Intel Xeon).", "Our DFT code, r²SCAN+rVV10 single point with band energies, 3 runs (9 atoms, 4×4×4 k-mesh): from 15 s (bands at 7 k-points) to 21 s (bands at 11 k-points) on 4 vCPUs (Intel Xeon), summing to 55 s.", "Our DFT code, r²SCAN+rVV10 single point with band energies (9 atoms, 3×3×3 k-mesh, bands at 10 k-points): 19 s on 4 vCPUs (Intel Xeon).", "Our DFT code, r²SCAN+rVV10+SOC single point with band energies (9 atoms, 3×3×3 k-mesh, bands at 10 k-points, with a search for the band edges over many further k-points): 2.0 min on 4 vCPUs (Intel Xeon).", "Together these used 19 vCPU-minutes."]}}